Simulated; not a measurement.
{"formula": "SiP", "space_group": "R3m", "property": "effective masses", "method": {"name": "r²SCAN+rVV10 without spin–orbit coupling or phonons, as the bare bands' conductivity masses, averaged over each edge's carriers at 300 K", "program": "The DFT code and BoltzTraP2 26.3.1"}, "notes": ["A carrier's mass is the harmonic mean over directions.", "The distance to the next band is the least at one k-point, among the states within 0.1 eV of the edge.", "Coordinates of k are in the reciprocal axes of the conventional cell."], "caution": "Some of these results are doubtful; see the notes after them.", "values": {"electron_mass_mₑ": 0.32, "electron_masses_by_direction_mₑ": {"in the ab plane": 0.25, "along c": 0.88}, "electron_density_of_states_mass_mₑ": 1.2, "effective_density_of_conduction_states_at_300_K_per_cm3": 3.5e+19, "conduction_bottom_at": "zone-boundary point k = (0.5, 0, 0.5)", "distance_to_the_next_conduction_band_eV": 0.75, "hole_mass_mₑ": 0.43, "hole_masses_by_direction_mₑ": {"in the ab plane": 1.9, "along c": 0.17}, "hole_density_of_states_mass_mₑ": 1.0, "effective_density_of_valence_states_at_300_K_per_cm3": 2.6e+19, "valence_top_at": "zone-boundary point k = (0, 0, 1.5)", "distance_to_the_next_valence_band_eV": 1.35}, "structure": {"cell": {"a": 3.514, "c": 23.07}, "sites": [["Si", "3a", 0, 0, 0], ["Si", "3a", 0, 0, 0.1024], ["P", "3a", 0, 0, 0.29], ["P", "3a", 0, 0, 0.4791]], "relaxed_in": "r²SCAN+rVV10", "starting_structure": "a calculated one from the Alexandria database"}, "ground_state": {"method": "r²SCAN+rVV10", "program": "dft", "energy_above_hull_meV_per_atom": 0, "magnetic_order": "none"}, "notes_on_the_results": {"notes": ["The gap of these bands, 0.49 eV, is well under HSE06's with spin–orbit coupling, 0.88, so a light band's mass is probably too light.", "The remaining notes are on the crystal's structure and ground state.", "In r²SCAN+rVV10, a gap as narrow as this crystal's is often half the real one, or less."], "on_the_method": {"known_error": "These bands' gap is far from HSE06's, which our tests don't cover, and a light band's mass can then be off by a factor of two or more."}}, "run_times": {"this_property": ["r²SCAN+rVV10 single point with band energies, 6 runs (4 atoms, 338 k-points): from 6 s (bands at 35 k-points) to 15 s (bands at 320 k-points) on 4 vCPUs (AMD EPYC), summing to 65 s.", "BoltzTraP2, band interpolation and Boltzmann transport (4 atoms, 2 bands, 611 irreducible k-points): 48 s on 4 vCPUs (AMD EPYC).", "Together these used 7.5 vCPU-minutes."]}}